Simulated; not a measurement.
{"material": "R-3m MoB₂(10-14) on I4/mmm Gd₂BiO₂(103)", "family": "joints between two conductors", "design": {"substrate": "Gd2BiO2", "film": "MoB2", "fit": 1}, "method": "One abrupt interface between two stoichiometric slabs in vacuum, at 0 K, with the film strained to the substrate. Indices are on the axes of each space group's standard setting. Each crystal was relaxed beforehand in r²SCAN+rVV10 in VASP. The learned potential PET-MAD ranked its faces and endings, and with D3 chose the arrangement, and but for magnetic metals and some other magnets set the film's thinning and inner displacements and each slab's far face, which DFT holds as they are. r²SCAN+rVV10 in our DFT code (PAW, 480 eV, dipole correction) relaxed up to 6 Å on each side of the interface, and the same atoms of each slab alone, for up to three pairs of endings. The values are those of the pair with the highest work of separation less the cost of its two cuts, which is the potential's less what the bare slabs gain in DFT.", "check_against_measurements": {"summary": "The works were compared with published values for 30 pairs. The 6 pairs of solid elements, whose values rest on estimated surface energies, were 0.27 J/m² off (root mean square), but the 24 of a metal on a carbide, nitride or boride, mostly measured as liquid drops and then raised by 28% (the median by which the solid metals' calculated surface energies exceed their liquids' measured surface tensions), were 1.3 J/m² too high on average, and their differences hardly beat predicting none (1.15 against 1.26 J/m²). The work functions of 41 faces, nearly all of elements, were 0.31 eV off, and 0.11 eV too low on average. Works between other compounds, and the distance, are unchecked. About a fifth of the library was added after this comparison: most of its magnets, ordered alloys and semimetals, every crystal of over 24 atoms, and those with Pr, Nd or a noble gas.", "properties": {"work of separation": {"bar": "missed, with an error in a change of 1.18 J/m², against a bar of 0.45 and 1.44 for predicting no change", "least_change_taken_as_resolved": "1.45 J/m²"}, "contact potential": {"bar": "missed, with an error in a change of 0.41 eV, against a bar of 0.30 and 0.82 for predicting no change", "least_change_taken_as_resolved": "0.45 eV"}}}, "known_limit": "Where our DFT code holds a lanthanide's 4f shell in the core, it uses pslibrary's PAW files with an added f projector. That projector was set by agreement with VASP, so a repeat in VASP isn't wholly independent.", "warnings": ["The 4f electrons of Gd are held in the core, as for a trivalent atom, by pslibrary's PAW files with an added f projector that was set by agreement with VASP.", "Nothing tests how far the two crystals would react in time, or whether this interface could be grown. Other faces, endings or oxygen contents can give very different values."], "substrate": {"formula": "Gd2BiO2", "space_group": "I4/mmm", "lattice_lengths_A": [3.882, 3.882, 13.511], "face": "(103)", "cells_in_the_ending": 1, "outer_planes_before_relaxing": "O, Gd₂Bi at 0.7 Å, O at 1.5 Å, O at 2.9 Å", "on_the_relaxed_bare_face": "each element's outermost atom lies at a depth of 0.0 Å for O, 0.7 Å for Gd and 0.7 Å for Bi", "bare_work_function_eV": 3.77}, "film": {"formula": "MoB2", "space_group": "R-3m", "lattice_lengths_A": [3.009, 3.009, 20.905], "face": "(10-14)", "cells_in_the_ending": 1, "outer_planes_before_relaxing": "MoB₂, MoB₂ at 1.0 Å, MoB₂ at 2.4 Å", "on_the_relaxed_bare_face": "each element's outermost atom lies at a depth of 0.0 Å for B and 0.1 Å for Mo", "note": "The lattice lengths are the unstrained crystal's, and the bare levels the strained film's.", "bare_work_function_eV": 4.87}, "fit": "6 cells of MoB₂(10-14) on 4 of Gd₂BiO₂(103), with [20-2-1] along [010], in 138.5 Å² and 260 atoms; the film is strained by −0.3% and −1.2% in the plane and +0.4% along its normal", "values": {"work_of_separation_J_per_m2": 1.6, "shortest_distance_across_A": 1.49, "contact_potential_eV": 1.1}, "standard_errors": {}, "definitions": {"work_of_separation_J_per_m2": "The energy to part the interface into two relaxed slabs, with the film still strained.", "shortest_distance_across_A": "The shortest distance between an atom of the substrate and one of the film.", "contact_potential_eV": "The film's work function less the substrate's, on the bare faces that join."}, "search": ["the learned potential PET-MAD, with D3's dispersion, relaxed 32 placings, and has a work of separation of 1.70 J/m² for this one", "Gd₂BiO₂ ends, before relaxing and in one cell of its face, in O, Gd₂Bi at 0.7 Å, O at 1.5 Å, O at 2.9 Å", "MoB₂ ends, before relaxing and in one cell of its face, in MoB₂, MoB₂ at 1.0 Å, MoB₂ at 2.4 Å", "the potential has no spin, and was given Y in place of Gd"], "other_endings": [], "bonding": "shortest distance across 1.49 Å (B–O, the film's atom first); contacts within 1.17 times their covalent radii and 0.7 Å of both atoms' shortest: B–O 1.4 per nm² at 1.49–1.55 Å, Mo–O 0.7 per nm² at 2.12 Å, B–Bi 1.4 per nm² at 2.42–2.48 Å, B–Gd 4.3 per nm² at 2.60–3.03 Å, Mo–Bi 3.6 per nm² at 2.94–3.12 Å, Mo–Gd 2.9 per nm² at 3.16–3.37 Å", "structure": {"cell_A": [[-7.764, 0.0, 0.0], [0.0, -17.838, 0.0], [0.0, 0.0, 35.84]], "symbols": "O Gd Bi Gd O O Gd Bi Gd O O Gd Bi Gd O O Gd Bi Gd O O Gd Bi Gd O O Gd Bi Gd O O Gd Bi Gd O O Gd Bi Gd O O Gd Bi Gd O O Gd Bi Gd O O Gd Bi Gd O O Gd Bi Gd O O Gd Bi Gd O O Gd Bi Gd O O Gd Bi Gd O O Gd Bi Gd O B Mo B B Mo B B Mo B B Mo B B Mo B B Mo B B Mo B B Mo B B Mo B B Mo B B Mo B B Mo B B Mo B B Mo B B Mo B B Mo B B Mo B B Mo B B Mo B B Mo B B Mo B B Mo B B Mo B B Mo B B Mo B B Mo B B Mo B B Mo B B Mo B B Mo B B Mo B B Mo B B Mo B B Mo B B Mo B B Mo B B Mo B B Mo B B Mo B B Mo B B Mo B B Mo B B Mo B B Mo B B Mo B B Mo B B Mo B B Mo B B Mo B B Mo B B Mo B B Mo B B Mo B B Mo B B Mo B B Mo B B Mo B B Mo B B Mo B B Mo B", "substrate_atoms": 80, "positions_from_the_learned_potential_A": [[-5.82, -5.24, 6.9], [-5.83, -7.29, 7.74], [-5.84, -1.46, 7.7], [-3.89, -4.43, 7.59], [-3.88, -6.47, 8.37], [-5.82, -7.63, 9.88], [-3.88, -0.84, 10.57], [-5.82, -3.87, 10.56], [-3.88, -6.82, 10.61], [-5.82, -17.84, 11.29], [-3.89, -1.28, 12.77], [-3.89, -3.4, 13.48], [-5.8, -6.32, 13.35], [-5.82, -0.43, 13.48], [-5.82, -2.56, 14.24], [-3.87, -4.01, 15.69], [-3.79, -6.11, 16.41], [-5.38, -9.01, 16.42], [-5.82, -3.17, 16.4], [-5.81, -5.51, 16.96], [-1.94, -5.24, 6.9], [-1.94, -7.29, 7.74], [-1.96, -1.46, 7.7], [-0.01, -4.43, 7.59], [-0.0, -6.47, 8.37], [-1.94, -7.63, 9.88], [-0.0, -0.84, 10.57], [-1.94, -3.87, 10.56], [-0.0, -6.82, 10.61], [-1.94, -17.84, 11.29], [-7.76, -1.27, 12.77], [-7.76, -3.39, 13.45], [-1.99, -6.38, 13.45], [-1.95, -0.43, 13.46], [-1.95, -2.56, 14.18], [-0.01, -3.94, 15.62], [-7.72, -6.11, 16.06], [-1.56, -8.97, 16.45], [-1.96, -3.07, 16.35], [-1.81, -5.3, 17.23], [-3.88, -14.16, 6.9], [-3.88, -16.21, 7.74], [-3.9, -10.38, 7.7], [-1.95, -13.34, 7.59], [-1.94, -15.39, 8.37], [-3.88, -16.55, 9.88], [-1.94, -9.76, 10.57], [-3.88, -12.79, 10.56], [-1.94, -15.74, 10.61], [-3.88, -8.92, 11.29], [-1.94, -10.17, 12.75], [-1.99, -12.31, 13.41], [-3.91, -15.33, 13.45], [-3.88, -9.35, 13.46], [-3.89, -11.45, 14.17], [-2.02, -12.77, 15.56], [-2.02, -14.89, 16.28], [-3.84, -0.09, 16.63], [-3.91, -12.07, 16.39], [-3.93, -14.24, 17.13], [-0.0, -14.16, 6.9], [-0.0, -16.21, 7.74], [-0.01, -10.38, 7.7], [-5.83, -13.34, 7.59], [-5.83, -15.39, 8.37], [-0.0, -16.55, 9.88], [-5.83, -9.76, 10.57], [-7.76, -12.79, 10.56], [-5.83, -15.74, 10.61], [-0.0, -8.92, 11.29], [-5.8, -10.18, 12.74], [-5.78, -12.32, 13.4], [-0.02, -15.23, 13.36], [-7.75, -9.37, 13.43], [-7.76, -11.49, 14.04], [-5.79, -12.83, 15.57], [-5.86, -14.91, 16.37], [-0.05, -17.82, 16.32], [-7.76, -11.94, 16.17], [-0.08, -13.99, 16.76], [-5.64, -10.41, 28.76], [-7.34, -11.9, 28.83], [-1.29, -10.41, 28.94], [-1.79, -11.9, 28.35], [-3.47, -13.38, 27.97], [-5.22, -11.9, 28.1], [-6.63, -11.9, 26.69], [-0.64, -10.41, 26.64], [-2.44, -11.9, 26.6], [-2.8, -13.38, 25.8], [-4.62, -11.9, 25.7], [-6.42, -13.38, 25.64], [-0.02, -10.42, 24.38], [-1.82, -11.9, 24.31], [-3.64, -10.41, 24.25], [-3.99, -11.9, 23.45], [-5.81, -13.39, 23.37], [-7.61, -11.9, 23.32], [-1.2, -11.89, 22.05], [-3.0, -10.4, 21.98], [-4.82, -11.89, 21.9], [-5.16, -13.39, 21.08], [-6.97, -11.9, 21.04], [-1.0, -13.38, 21.02], [-2.39, -10.39, 19.67], [-4.12, -11.88, 19.71], [-5.89, -10.4, 19.44], [-6.34, -11.88, 18.75], [-0.3, -13.46, 18.83], [-2.07, -11.89, 18.82], [-5.64, -13.38, 28.76], [-7.34, -14.87, 28.83], [-1.29, -13.38, 28.94], [-1.79, -14.87, 28.35], [-3.47, -16.36, 27.97], [-5.22, -14.87, 28.1], [-6.63, -14.87, 26.69], [-0.64, -13.38, 26.64], [-2.44, -14.87, 26.6], [-2.8, -16.36, 25.8], [-4.62, -14.87, 25.7], [-6.42, -16.36, 25.64], [-0.02, -13.39, 24.38], [-1.82, -14.87, 24.31], [-3.64, -13.38, 24.25], [-3.99, -14.87, 23.45], [-5.81, -16.36, 23.38], [-7.61, -14.88, 23.33], [-1.2, -14.87, 22.06], [-3.0, -13.38, 21.99], [-4.81, -14.87, 21.88], [-5.15, -16.36, 21.07], [-6.97, -14.88, 21.06], [-1.01, -16.37, 21.01], [-2.34, -13.37, 19.7], [-4.13, -14.84, 19.61], [-5.88, -13.37, 19.41], [-6.35, -14.9, 18.89], [-0.29, -16.42, 18.87], [-1.96, -14.9, 19.04], [-5.64, -16.36, 28.76], [-7.34, -0.01, 28.83], [-1.29, -16.36, 28.94], [-1.79, -0.01, 28.35], [-3.47, -1.49, 27.97], [-5.22, -0.01, 28.1], [-6.63, -0.01, 26.69], [-0.64, -16.36, 26.64], [-2.44, -0.01, 26.6], [-2.8, -1.49, 25.8], [-4.62, -0.0, 25.7], [-6.42, -1.49, 25.64], [-0.02, -16.36, 24.38], [-1.82, -0.01, 24.31], [-3.64, -16.36, 24.25], [-3.99, -0.0, 23.45], [-5.81, -1.49, 23.39], [-7.6, -0.01, 23.32], [-1.2, -0.01, 22.07], [-3.01, -16.36, 21.98], [-4.83, -0.0, 21.9], [-5.18, -1.49, 21.1], [-6.98, -0.01, 21.06], [-1.01, -1.49, 21.01], [-2.37, -16.4, 19.68], [-4.15, -0.02, 19.66], [-5.86, -16.38, 19.41], [-6.3, -0.04, 18.76], [-0.31, -1.5, 18.85], [-2.09, -0.03, 18.79], [-5.64, -1.49, 28.76], [-7.34, -2.98, 28.83], [-1.29, -1.49, 28.94], [-1.79, -2.98, 28.35], [-3.47, -4.46, 27.97], [-5.22, -2.98, 28.1], [-6.63, -2.98, 26.69], [-0.64, -1.49, 26.64], [-2.44, -2.98, 26.6], [-2.8, -4.47, 25.8], [-4.62, -2.98, 25.7], [-6.42, -4.46, 25.64], [-0.02, -1.5, 24.38], [-1.82, -2.98, 24.31], [-3.64, -1.49, 24.25], [-4.0, -2.98, 23.45], [-5.81, -4.46, 23.39], [-7.61, -2.98, 23.33], [-1.2, -2.98, 22.06], [-3.01, -1.49, 21.99], [-4.83, -2.98, 21.91], [-5.2, -4.48, 21.1], [-6.97, -2.98, 21.07], [-1.0, -4.48, 21.02], [-2.37, -1.48, 19.71], [-4.15, -3.0, 19.73], [-5.88, -1.51, 19.42], [-6.38, -3.0, 18.87], [-0.36, -4.48, 18.89], [-2.05, -2.98, 19.02], [-5.64, -4.47, 28.76], [-7.34, -5.95, 28.83], [-1.29, -4.46, 28.94], [-1.79, -5.95, 28.35], [-3.47, -7.44, 27.97], [-5.22, -5.95, 28.1], [-6.63, -5.95, 26.69], [-0.64, -4.47, 26.64], [-2.44, -5.95, 26.6], [-2.8, -7.44, 25.8], [-4.62, -5.95, 25.7], [-6.42, -7.44, 25.64], [-0.02, -4.47, 24.38], [-1.82, -5.96, 24.31], [-3.64, -4.46, 24.25], [-3.99, -5.95, 23.45], [-5.81, -7.44, 23.38], [-7.6, -5.96, 23.3], [-1.21, -5.96, 22.06], [-3.0, -4.47, 22.0], [-4.84, -5.96, 21.91], [-5.2, -7.43, 21.06], [-6.99, -5.95, 21.06], [-1.02, -7.41, 20.98], [-2.4, -4.49, 19.75], [-4.14, -5.94, 19.72], [-5.92, -4.5, 19.44], [-6.21, -5.88, 18.38], [-0.3, -7.5, 18.88], [-2.11, -5.87, 18.65], [-5.64, -7.44, 28.76], [-7.34, -8.92, 28.83], [-1.29, -7.44, 28.94], [-1.79, -8.92, 28.35], [-3.47, -10.41, 27.97], [-5.22, -8.92, 28.1], [-6.63, -8.93, 26.69], [-0.64, -7.44, 26.64], [-2.44, -8.93, 26.6], [-2.8, -10.41, 25.8], [-4.62, -8.92, 25.7], [-6.42, -10.41, 25.64], [-0.02, -7.45, 24.38], [-1.82, -8.93, 24.31], [-3.64, -7.44, 24.25], [-4.0, -8.92, 23.44], [-5.81, -10.41, 23.38], [-7.61, -8.93, 23.3], [-1.21, -8.92, 22.04], [-3.01, -7.43, 21.97], [-4.83, -8.91, 21.88], [-5.18, -10.4, 21.09], [-6.99, -8.91, 21.04], [-1.0, -10.41, 21.0], [-2.38, -7.41, 19.58], [-4.17, -8.9, 19.67], [-5.87, -7.37, 19.33], [-6.27, -8.9, 18.68], [-0.32, -10.35, 18.87], [-2.09, -8.91, 18.81]], "relaxed_positions_A": [[-5.82, -5.24, 6.9], [-5.83, -7.29, 7.74], [-5.84, -1.46, 7.7], [-3.89, -4.43, 7.59], [-3.88, -6.47, 8.37], [-5.82, -7.63, 9.88], [-3.88, -0.84, 10.57], [-5.82, -3.87, 10.56], [-3.88, -6.82, 10.61], [-5.82, -17.84, 11.29], [-3.9, -1.26, 12.79], [-3.89, -3.44, 13.47], [-5.82, -6.26, 13.31], [-5.83, -0.41, 13.51], [-5.82, -2.54, 14.26], [-3.88, -4.04, 15.7], [-3.79, -6.16, 16.47], [-5.39, -9.03, 16.53], [-5.81, -3.16, 16.42], [-5.83, -5.51, 17.0], [-1.94, -5.24, 6.9], [-1.94, -7.29, 7.74], [-1.96, -1.46, 7.7], [-0.01, -4.43, 7.59], [-0.0, -6.47, 8.37], [-1.94, -7.63, 9.88], [-0.0, -0.84, 10.57], [-1.94, -3.87, 10.56], [-0.0, -6.82, 10.61], [-1.94, -17.84, 11.29], [-7.76, -1.25, 12.79], [-7.77, -3.41, 13.45], [-1.99, -6.34, 13.42], [-1.96, -0.41, 13.49], [-1.96, -2.55, 14.21], [-0.02, -3.94, 15.66], [-7.73, -6.14, 16.04], [-1.57, -8.94, 16.53], [-1.99, -3.09, 16.39], [-1.82, -5.32, 17.3], [-3.88, -14.16, 6.9], [-3.88, -16.21, 7.74], [-3.9, -10.38, 7.7], [-1.95, -13.34, 7.59], [-1.94, -15.39, 8.37], [-3.88, -16.55, 9.88], [-1.94, -9.76, 10.57], [-3.88, -12.79, 10.56], [-1.94, -15.74, 10.61], [-3.88, -8.92, 11.29], [-1.95, -10.13, 12.77], [-1.99, -12.3, 13.41], [-3.9, -15.23, 13.39], [-3.87, -9.29, 13.51], [-3.88, -11.4, 14.21], [-2.01, -12.78, 15.57], [-2.02, -14.91, 16.3], [-3.84, -0.09, 16.72], [-3.9, -12.04, 16.46], [-3.93, -14.22, 17.16], [-0.0, -14.16, 6.9], [-0.0, -16.21, 7.74], [-0.01, -10.38, 7.7], [-5.83, -13.34, 7.59], [-5.83, -15.39, 8.37], [-0.0, -16.55, 9.88], [-5.83, -9.76, 10.57], [-7.76, -12.79, 10.56], [-5.83, -15.74, 10.61], [-0.0, -8.92, 11.29], [-5.8, -10.13, 12.77], [-5.77, -12.31, 13.42], [-0.0, -15.18, 13.35], [-7.75, -9.3, 13.47], [-7.75, -11.45, 14.06], [-5.79, -12.83, 15.6], [-5.86, -14.93, 16.39], [-0.13, -17.84, 16.38], [-7.77, -11.91, 16.2], [-0.09, -13.97, 16.84], [-5.64, -10.42, 28.87], [-7.34, -11.91, 28.94], [-1.29, -10.42, 29.04], [-1.79, -11.91, 28.46], [-3.47, -13.39, 28.08], [-5.22, -11.91, 28.21], [-6.63, -11.91, 26.8], [-0.64, -10.42, 26.74], [-2.44, -11.91, 26.71], [-2.8, -13.39, 25.9], [-4.62, -11.91, 25.81], [-6.42, -13.39, 25.74], [-0.02, -10.43, 24.48], [-1.82, -11.91, 24.41], [-3.64, -10.42, 24.36], [-3.99, -11.91, 23.55], [-5.81, -13.4, 23.46], [-7.62, -11.91, 23.41], [-1.18, -11.91, 22.15], [-2.99, -10.41, 22.08], [-4.81, -11.91, 21.99], [-5.16, -13.4, 21.18], [-6.96, -11.92, 21.13], [-1.0, -13.4, 21.11], [-2.38, -10.43, 19.77], [-4.13, -11.89, 19.81], [-5.9, -10.42, 19.52], [-6.32, -11.89, 18.82], [-0.29, -13.47, 18.89], [-2.1, -11.91, 18.89], [-5.64, -13.39, 28.87], [-7.34, -14.88, 28.94], [-1.29, -13.39, 29.04], [-1.79, -14.88, 28.46], [-3.47, -16.37, 28.08], [-5.22, -14.88, 28.21], [-6.63, -14.88, 26.8], [-0.64, -13.39, 26.74], [-2.44, -14.88, 26.71], [-2.8, -16.37, 25.9], [-4.62, -14.88, 25.81], [-6.42, -16.37, 25.74], [-0.02, -13.4, 24.48], [-1.82, -14.88, 24.41], [-3.64, -13.39, 24.36], [-3.99, -14.88, 23.54], [-5.82, -16.37, 23.47], [-7.62, -14.89, 23.42], [-1.18, -14.89, 22.15], [-2.98, -13.4, 22.08], [-4.81, -14.88, 21.98], [-5.15, -16.37, 21.17], [-6.96, -14.88, 21.15], [-1.0, -16.38, 21.1], [-2.34, -13.38, 19.79], [-4.13, -14.86, 19.75], [-5.86, -13.38, 19.48], [-6.35, -14.91, 18.97], [-0.29, -16.44, 18.95], [-1.94, -14.91, 19.1], [-5.64, -16.37, 28.87], [-7.34, -0.02, 28.94], [-1.29, -16.37, 29.04], [-1.79, -0.02, 28.46], [-3.47, -1.5, 28.08], [-5.22, -0.01, 28.21], [-6.63, -0.02, 26.8], [-0.64, -16.37, 26.74], [-2.44, -0.02, 26.71], [-2.8, -1.5, 25.9], [-4.62, -0.01, 25.81], [-6.42, -1.5, 25.74], [-0.02, -16.37, 24.48], [-1.82, -0.02, 24.41], [-3.64, -16.37, 24.36], [-3.99, -0.01, 23.55], [-5.81, -1.5, 23.47], [-7.62, -0.02, 23.41], [-1.18, -0.02, 22.15], [-3.0, -16.37, 22.07], [-4.82, -0.02, 22.0], [-5.17, -1.5, 21.19], [-6.98, -0.03, 21.15], [-1.0, -1.5, 21.1], [-2.37, -16.41, 19.76], [-4.15, -0.04, 19.76], [-5.85, -16.39, 19.48], [-6.33, -0.05, 18.86], [-0.31, -1.52, 18.93], [-2.08, -0.05, 18.9], [-5.64, -1.5, 28.87], [-7.34, -2.99, 28.94], [-1.29, -1.5, 29.04], [-1.79, -2.99, 28.46], [-3.47, -4.47, 28.08], [-5.22, -2.99, 28.21], [-6.63, -2.99, 26.8], [-0.64, -1.5, 26.74], [-2.44, -2.99, 26.71], [-2.8, -4.48, 25.9], [-4.62, -2.99, 25.81], [-6.42, -4.47, 25.74], [-0.02, -1.51, 24.48], [-1.82, -2.99, 24.41], [-3.64, -1.5, 24.36], [-4.0, -2.99, 23.55], [-5.81, -4.48, 23.48], [-7.62, -2.99, 23.42], [-1.18, -2.99, 22.16], [-2.99, -1.5, 22.08], [-4.81, -2.99, 22.0], [-5.18, -4.49, 21.19], [-6.95, -3.0, 21.17], [-1.0, -4.48, 21.09], [-2.36, -1.5, 19.81], [-4.14, -3.0, 19.81], [-5.86, -1.53, 19.47], [-6.38, -3.02, 18.94], [-0.35, -4.5, 18.98], [-2.07, -2.99, 19.05], [-5.64, -4.48, 28.87], [-7.34, -5.96, 28.94], [-1.29, -4.47, 29.04], [-1.79, -5.96, 28.46], [-3.47, -7.45, 28.08], [-5.22, -5.96, 28.21], [-6.63, -5.96, 26.8], [-0.64, -4.48, 26.74], [-2.44, -5.96, 26.71], [-2.8, -7.45, 25.9], [-4.62, -5.96, 25.81], [-6.42, -7.45, 25.74], [-0.02, -4.48, 24.48], [-1.82, -5.96, 24.41], [-3.64, -4.47, 24.36], [-4.0, -5.96, 23.55], [-5.81, -7.45, 23.47], [-7.61, -5.97, 23.4], [-1.18, -5.97, 22.15], [-2.99, -4.48, 22.1], [-4.81, -5.97, 21.99], [-5.2, -7.45, 21.15], [-6.98, -5.97, 21.16], [-1.02, -7.43, 21.06], [-2.38, -4.51, 19.83], [-4.17, -5.96, 19.81], [-5.91, -4.52, 19.52], [-6.15, -5.87, 18.41], [-0.3, -7.48, 18.97], [-2.09, -5.87, 18.73], [-5.64, -7.45, 28.87], [-7.34, -8.93, 28.94], [-1.29, -7.45, 29.04], [-1.79, -8.93, 28.46], [-3.47, -10.42, 28.08], [-5.22, -8.93, 28.21], [-6.63, -8.94, 26.8], [-0.64, -7.45, 26.74], [-2.44, -8.94, 26.71], [-2.8, -10.42, 25.9], [-4.62, -8.93, 25.81], [-6.42, -10.42, 25.74], [-0.02, -7.46, 24.48], [-1.82, -8.94, 24.41], [-3.64, -7.45, 24.36], [-4.0, -8.93, 23.55], [-5.81, -10.42, 23.47], [-7.62, -8.94, 23.4], [-1.18, -8.93, 22.13], [-3.0, -7.45, 22.09], [-4.82, -8.93, 21.98], [-5.18, -10.41, 21.18], [-6.98, -8.93, 21.15], [-1.01, -10.42, 21.08], [-2.38, -7.39, 19.66], [-4.2, -8.92, 19.76], [-5.87, -7.36, 19.38], [-6.3, -8.91, 18.77], [-0.33, -10.38, 18.95], [-2.05, -8.93, 18.96]], "largest_force_eV_per_A": 0.074}, "run_times": ["structure search with the learned potential PET-MAD and D3 (260 atoms): 446 s on 16 vCPUs (AMD EPYC).", "r²SCAN+rVV10 relaxation of a slab in our DFT code, 2 runs (80 to 260 atoms): 516 to 4,302 s each on 16 vCPUs (Intel Xeon).", "r²SCAN+rVV10 single point of a slab in our DFT code, 2 runs (80 to 260 atoms): 162 to 5,099 s each on 16 vCPUs (Intel Xeon).", "r²SCAN+rVV10 relaxation of a slab in our DFT code (180 atoms): 228 s on 16 vCPUs (Intel Xeon).", "r²SCAN+rVV10 single point of a slab in our DFT code (180 atoms): 182 s on 16 vCPUs (Intel Xeon)."]}